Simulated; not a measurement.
{"formula": "Ba3Dy4O9", "space_group": "R32", "property": "piezoelectric response", "method": {"name": "r²SCAN, from the Berry phases and stresses of strained cells, the Born charges and the vibrations at Γ, at 0 K", "program": "our DFT code", "known_error": "In our tests of r²SCAN on three crystals like wurtzite, d₃₃ was 2 to 20% from the measured one, and a soft crystal's coefficients, or those whose electrons' and atoms' parts largely cancel, can be much further off; none of those tests used our PAW files with 4f in the core."}, "notes": ["The coefficients are the independent ones of one domain, in Voigt's notation, with x along a and y in the plane of a and b. e is for a held strain, and d for a free crystal. Both change sign in the inverted crystal.", "The remaining notes are on the crystal's structure and ground state.", "A measured crystal that otherwise matches it is reported with a distortion to a lower symmetry, which the calculated one lacks.", "Dy is calculated as trivalent, with its 4f electrons held in the core, so their moment and levels are left out. Its PAW file is pslibrary's, regenerated with an added f projector that was set by agreement with VASP.", "The gap in r²SCAN is usually too narrow, but the 4f levels that are left out, above all Pr's and Tb's, can really lie inside a wide gap, and make the real one narrower still."], "caution": "Some of these results are doubtful; see the notes after them.", "structure": {"cell": {"a": 6.094, "c": 25.412}, "sites": [["Ba", "3a", 0, 0, 0], ["Ba", "6c", 0, 0, 0.4171], ["Dy", "6c", 0, 0, 0.1565], ["Dy", "6c", 0, 0, 0.2819], ["O", "9d", 0.5647, 0, 0], ["O", "18f", 0.0138, 0.4445, 0.4439]], "relaxed_in": "r²SCAN", "starting_structure": "a measured one from the Crystallography Open Database"}, "values": {"largest_longitudinal_e_C_per_m2": 0.04, "largest_longitudinal_d_pC_per_N": 0.2, "largest_shear_d_pC_per_N": 4.5, "size_of_hydrostatic_d_pC_per_N": 0.0, "largest_longitudinal_g_mV_m_per_N": 1.0, "largest_thickness_coupling_k2_percent": 0.0, "largest_shear_thickness_coupling_k2_percent": 0.0, "largest_clamped_film_e31f_C_per_m2": 0.22, "largest_harvesting_figure_GPa": 0.27, "e_C_per_m2": {"e11": 0.04, "e14": -0.18}, "d_pC_per_N": {"d11": 0.2, "d14": -4.5}, "elastic_constants_GPa": {"C11": 194, "C12": 88.7, "C13": 60.1, "C33": 215, "C44": 40.7, "C14": -4.5}}, "ground_state": {"method": "r²SCAN", "program": "our DFT code", "energy_above_hull_meV_per_atom": 21, "magnetic_order_without_4f_moments": "none"}, "notes_on_the_results": {"notes": ["The longitudinal e is largest in size along a, at +0.04 C/m². Of that, −0.11 comes from the electrons with the atoms held, and +0.15 from the atoms' shifts, to which the vibration at 106 cm⁻¹ (82% Ba and 11% Dy, by kinetic energy) gives +0.26.", "A plate's most nearly longitudinal thickness vibration has a coupling k² of under 0.1%, however the plate is cut. A shear thickness vibration's k² is under 0.1% in any cut.", "In a film that its substrate holds in the plane, the transverse coefficient e₃₁,f, which is the charge on its faces for a stretch in the plane, is up to 0.22 C/m² in size, with the film's normal along a. With that normal, e₃₁,f is −0.22 C/m² for a stretch along (x, y, z) = (0.00, 0.75, 0.66), against +0.15 for one across that. Of the −0.22, +0.10 comes from the electrons with the atoms held, and −0.32 from the atoms' shifts, to which the vibration at 75 cm⁻¹ (41% Ba, 36% Dy and 23% O, by kinetic energy) gives −0.30. The harvesting figure e₃₁,f²/ε is up to 0.27 GPa, with the normal along a.", "In size, the largest longitudinal d is 0.2 pC/N, along a. The largest voltage coefficient g of a plate with electrodes on its faces, which is d over the free crystal's permittivity, both along its normal, is 1.0 mV m/N, along a. The largest shear coefficient of any cut is 4.5 pC/N in size, with the field along a, and the shear in the plane normal to the field. The crystal isn't polar, so an equal pressure on all sides gives no polarisation.", "The electrons' and the atoms' parts largely cancel, so e and the figures that follow from it are rough.", "The lowest vibration at Γ, at 14 cm⁻¹, is too near zero to tell whether the crystal would distort.", "The remaining notes are on the crystal's structure and ground state.", "The crystal's relaxation began in space group R3 with 16 atoms in the primitive cell, and ended within 0.03 Å of the higher symmetry of space group R32."]}, "run_times": {"this_property": ["Our DFT code, r²SCAN DFPT Γ-point phonons, permittivity and Born charges with their ground state (16 atoms, 32 k-points, 144-point k-mesh for the field's response in a reduced basis): 8.0 min on 16 vCPUs (AMD EPYC).", "Our DFT code, r²SCAN single point with Berry-phase polarisation, 5 runs (16 atoms, 4×4×4 k-mesh): 19 to 35 s each on 4 vCPUs (AMD EPYC), summing to 2.4 min.", "Together these used 2.3 vCPU-hours."]}}